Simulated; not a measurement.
{"formula": "BaTmPuO6", "space_group": "P-31c", "property": "relaxed structure and formation energy", "method": {"name": "r²SCAN", "program": "our DFT code", "known_error": "On compounds of Pa to Cm in our tests, with or without rVV10, it missed over 50 measured formation enthalpies by 0.07 to 0.08 eV per atom and 147 volumes by 2.2% on average."}, "notes": ["A learned potential took the relaxation's first steps, and DFT finished it. No distortion of lower symmetry was looked for, except any that an order of spins or orbitals brings, so the crystal may be unstable against one.", "The values with spin–orbit coupling rest on a further run, with no atom moved and the spins started along c. All the others leave it out.", "The hull is built from a list of measured and predicted phases of these elements, in the same method. Most of those were relaxed by a learned potential and then loosely by DFT, which in a few left the potential's cell as it was.", "The density takes Pu's mass number as 244.", "Our list of phases has no other structure of this formula, so none was compared.", "Tm is calculated as trivalent, with its 4f electrons held in the core, so their moment and levels are left out. Its PAW file is pslibrary's, regenerated with an added f projector that was set by agreement with VASP.", "Holding 4f in the core leaves false steps in formation energy from one lanthanide to the next. In our tests against measurement, and relative to La₂O₃, the sesquioxides in plain r²SCAN are bound too weakly by 0.4 eV for each Pr, 0.25 for Nd and 0.1 for Sm, and too strongly by up to 0.1 for Tb to Er and 0.2 for Tm. Gd's and Lu's, with 4f in the valence, are 0.15 and 0.2 too weak on that scale. The steps are smaller in alloys. The energy above the hull mostly cancels these steps. A frozen 4f shell overstates the lanthanides' contraction. In our r²SCAN tests against measured cells, insulators' volumes were typically 2% too large with Pr or Nd and 1 to 2% too small with Dy to Tm, against 0.5% too large with Y, La or Lu. Tm's empty 4f level may really lie below the conduction band, and narrow the gap.", "A partly filled 5f shell has several states in r²SCAN, and a calculation can end in one that is up to 0.1 eV per atom above the lowest, with another gap and another ranking of the magnetic orders.", "The moments on plutonium are the spins alone, without the orbital moment, which opposes the spin and is usually as large or larger. The real moments on plutonium, and their order, may be quite different, or they may vanish.", "Plutonium has no stable isotope, so this crystal is radioactive.", "The formation energy isn't corrected for spin–orbit coupling.", "With spin–orbit coupling a gap in r²SCAN is usually too narrow, so it needn't be nearer the real one than the gap without.", "Its values with spin–orbit coupling are our DFT code's without it, plus the changes that VASP finds in r²SCAN, since our DFT code can't add it with our PAW files that hold 4f electrons in the core.", "r²SCAN can choose the wrong magnetic order, or give one to a crystal that really has none."], "caution": "Some of these results are doubtful; see the notes after them.", "values": {"formation_energy_eV_per_atom": -3.068, "energy_above_hull_meV_per_atom": 65, "band_gap_eV": 2.03, "gap_is_direct": false, "least_direct_gap_eV": 2.06, "density_g_per_cm3": 6.88, "volume_Å3_per_atom": 17.34, "magnetic_order_without_4f_moments": "ferromagnetic", "kind_of_order_is_decided_in_this_method": false, "net_moment_without_4f_moments_μB_per_formula_unit": 1.0, "band_gap_with_spin_orbit_eV": 1.6, "dimensions_of_bonding": 3, "is_polar": false, "nearest_neighbours_Å": {"Pu–O": 2.0, "Tm–O": 2.22, "Ba–O": 2.71}, "neighbours": {"Ba": "6 O at 2.71 Å [BaO₆ octahedron, angles 87 to 93°]", "Tm": "6 O at 2.22 Å [TmO₆ octahedron, angles 72 to 98°]", "Pu": "6 O at 2.00 Å [PuO₆ octahedron, angles 82 to 93°]", "O": "1 Pu at 2.00 Å, 1 Tm at 2.22 Å and 1 Ba at 2.71 Å"}, "shortest_distances_of_other_pairs_Å": {"Tm–Pu": 3.3}, "lowest_mixture_of_other_formulas": [{"formula": "BaPuO4", "space_group": "Pbcm", "share_of_atoms": 0.667, "formation_energy_eV_per_atom": -3.025, "structure_is_by_analogy": true}, {"formula": "Tm2O3", "space_group": "Ia-3", "share_of_atoms": 0.278, "formation_energy_eV_per_atom": -4.015, "structure_is_from": "the Materials Project"}, {"formula": "O2", "space_group": "C2/m", "share_of_atoms": 0.056, "formation_energy_eV_per_atom": -0.028, "structure_is_from": "the Materials Project"}], "energy_above_that_mixture_meV_per_atom": 65}, "structure": {"cell": {"a": 5.721, "c": 11.011}, "sites": [["Ba", "2b", 0, 0, 0], ["Tm", "2c", "1/3", "2/3", 0.25], ["Pu", "2d", "2/3", "1/3", 0.25], ["O", "12i", 0.0277, 0.3891, 0.6503]], "relaxed_in": "r²SCAN", "before_relaxation": {"source": "a calculated one from the Alexandria database", "space_group": "P-31c", "cell": {"a": 5.771, "c": 11.173}, "sites": [["Ba", "2b", 0, 0, 0], ["Tm", "2c", "1/3", "2/3", 0.25], ["Pu", "2d", "2/3", "1/3", 0.25], ["O", "12i", 0.0276, 0.3892, 0.6508]]}}, "notes_on_the_results": {"notes": ["Through its 6 O, Ba shares corners with 6 Tm and 6 Pu. Through its 6 O, Tm shares edges with 3 Pu, and corners with 6 Ba. Through its 6 O, Pu shares edges with 3 Tm, and corners with 6 Ba.", "The formation energy is relative to bcc Ba, hcp Tm (taken without spin, though weak 5d moments would lower that metal by about 25 meV per atom in r²SCAN with 4f frozen), distorted δ-Pu (not its usual form, antiferromagnetic in r²SCAN, unlike the real metal) and O₂ molecules.", "The magnetic order is undecided, since the lowest states are too close to rank with confidence.", "The gap depends on the order: in r²SCAN and on the same k-points, another state, with opposed spins and no net moment, has a gap that is 0.08 eV wider.", "The band gap is indirect, from Γ to M. Both edges of the gap belong to the majority spin. The least direct gap within one spin lies at Γ. r²SCAN puts the filled 5f levels of plutonium too high and the empty ones too low, so the real gap may be much wider than r²SCAN's, as it was by 1.5 to 2 eV in our tests of three dioxides.", "In VASP's r²SCAN, the gap with spin–orbit coupling is 1.60 eV, against 2.02 eV without it. Its band edges weren't searched for again with spin–orbit coupling, so its gap with that may be too wide."]}, "run_times": {"relaxation_and_ground_state": ["The learned potential PET-OMat, first guess at the structure, which DFT may not use (18 atoms): 16 s on 4 vCPUs (AMD EPYC).", "Our DFT code, r²SCAN single point, 4 runs (18 atoms, 32 k-points): from 6 s (light settings) to 17 s (spin-polarised) on 4 vCPUs (AMD EPYC), summing to 47 s.", "Our DFT code, r²SCAN single point, 12 runs (spin-polarised): from 11 s (18 atoms, 150 k-points) to 75 s (36 atoms, 16 k-points, light settings) on 16 vCPUs, summing to 5.3 min.", "Our DFT code, r²SCAN relaxation (18 atoms, 32 k-points, spin-polarised, 5 steps): 19 s on 16 vCPUs (AMD EPYC).", "Our DFT code, r²SCAN single point with band energies, 3 runs (18 atoms, 150 k-points, spin-polarised): from 14 s (bands at 12 k-points) to 45 s (bands at 21 k-points) on 16 vCPUs, summing to 75 s."]}}